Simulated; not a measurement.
{"formula": "MnSe2", "space_group": "R-3m", "property": "plasma frequency and Fermi velocity", "method": {"name": "r²SCAN+rVV10", "program": "The DFT code and BoltzTraP2 26.3.1", "known_error": "In our tests on 28 metals, its plasma frequencies missed the measured ones by 13% in the median and were mostly too high, most of all in the magnets Fe and FeSn, at 1.7 and 2.6 times the measured."}, "notes": ["BoltzTraP2 interpolated the bands from 1711 irreducible k-points. The sums over the Fermi surface are at 300 K, without spin–orbit coupling. The plasma frequency is Drude's, unscreened. All electrons are taken to have one mean free path λ, which isn't calculated. Correlations that make electrons heavier are left out.", "These are the figures of the magnetic order that is given, and can change much with that order.", "The remaining notes are on the crystal's structure and ground state.", "Without a U, r²SCAN+rVV10 can turn an insulating sulfide or selenide with moments into a metal, as r²SCAN did GaV₄S₈ in our tests, though most such metals had no gap in HSE06 either.", "r²SCAN+rVV10 can give a metal moments that are too large, or that the real one lacks, and can choose the wrong order.", "r²SCAN's large moments on Mn made several metals' volumes over 5% too large in our tests."], "structure": {"cell": {"a": 3.541, "c": 17.81}, "sites": [["Mn", "3a", 0, 0, 0], ["Se", "6c", 0, 0, 0.2545]], "relaxed_in": "r²SCAN+rVV10", "starting_structure": "a calculated one from the Alexandria database"}, "values": {"plasma_frequency_eV": 1.96, "rms_fermi_velocity_1e5_m_per_s": 3.56, "resistivity_times_mean_free_path_1e-16_ohm_m2": 48.0, "lowest_plasma_frequency_eV": 1.7, "highest_plasma_frequency_eV": 2.07, "resistivity_times_mean_free_path_along_best_axis_1e-16_ohm_m2": 43.1, "resistivity_times_mean_free_path_along_worst_axis_1e-16_ohm_m2": 62.1, "spin_polarisation_of_current_percent": 98}, "ground_state": {"method": "r²SCAN+rVV10", "program": "dft", "energy_above_hull_meV_per_atom": 6, "magnetic_order": "ferromagnetic"}, "notes_on_the_results": {"notes": ["The plasma frequency is 2.07 eV in the ab plane and 1.70 along c, with a root mean square of 1.96.", "The resistivity times λ is 43.1 × 10⁻¹⁶ Ω m² in the ab plane and 62.1 along c, with a harmonic mean of 48.0.", "The mean plasma frequency is 1.95 eV for the majority spin and 0.18 eV for the minority spin, which add in squares. In these sums the two spins have 0.24 and 0.01 states per eV and atom, with root-mean-square velocities of 3.58 and 2.14 × 10⁵ m/s. With one relaxation time, the current's spin polarisation is 98%, in favour of the majority spin.", "The remaining notes are on the crystal's structure and ground state.", "The crystal's relaxation began in space group P-1 with 12 atoms in the primitive cell, and ended within 0.03 Å of the higher symmetry of space group R-3m.", "The crystal lies 6 meV per atom above another structure of this formula, one built by analogy with a form of VSe₂, in space group P-3m1."]}, "run_times": {"this_property": ["r²SCAN+rVV10 single point with band energies, 4 runs (3 atoms, 3,420 k-points, spin-polarised): from 35 s (bands at 547 k-points) to 52 s (bands at 856 k-points) on 16 vCPUs (Intel Xeon), summing to 3.1 min.", "BoltzTraP2, band interpolation and Boltzmann transport, 2 runs (3 atoms, 8 bands): 6 s (547 irreducible k-points) and 13 s (1,711 irreducible k-points) on 4 vCPUs (AMD EPYC).", "Together these used 51 vCPU-minutes."]}}